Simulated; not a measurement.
{"formula": "Sc(NH3)Cl3", "space_group": "P-1", "property": "orbital make-up of the electronic states", "method": {"name": "r²SCAN+rVV10, with Löwdin's projections of the states", "program": "our DFT code", "known_error": "In our tests on 61 crystals, our DFT code and VASP agreed within 0.05 eV on a centre and 1 point on a share nine times in ten, but another choice of orbitals often changes a share by 10 to 60% of itself, and typically moves a centre by 0.1 eV, or by 0.3 for an early metal's d and 0.7 for a metal's p."}, "notes": ["Our DFT code projects the states on free atoms' orbitals, made orthogonal by Löwdin's method, and our own script averages over energy, so counts and shares are approximate.", "A shell's centre is the mean energy of the middle 80% of its filled states, over all its element's atoms, and its marks are the means around their 10% and 90% points. Its count includes its share of the bonds, so a formally empty shell has one too.", "What a shell has below the lowest energy that is counted, as in the 2s bands of N, O and F, is left out, so its count can be short.", "Energies are from the valence-band top, and states are counted down to −12 eV. A shell may have gaps between its marks, so its centre is a mean and needn't be a level. Weight in a distant band can pull a mark far out, and the centre too.", "The shares of the highest filled and the lowest empty state are means over any states that are degenerate with them. Those within 0.3 eV can differ, since a flatter band nearby can outweigh that state.", "The rest of the states lies in shells that aren't named, such as most elements' outer s, or in no orbital, as between the atoms. Most metals' empty p shells aren't projected on, so their neighbours' counts and shares take in part of that weight.", "The d shell of Sc is wide enough to take in part of the neighbours' states, so its weight in the filled states can be too high.", "The remaining notes are on the crystal's structure and ground state.", "The gap in r²SCAN+rVV10 is typically 20 to 30% too narrow, by our tests."], "values": {"filled_shells": {"Sc 3d": {"electrons_per_atom": 1.3, "centre_eV": -1.84, "lower_mark_eV": -2.8, "upper_mark_eV": -0.8}, "N 2p": {"electrons_per_atom": 4.3, "centre_eV": -4.3, "lower_mark_eV": -5.7, "upper_mark_eV": -1.3}, "H 1s": {"electrons_per_atom": 0.4, "centre_eV": -5.6, "lower_mark_eV": -5.7, "upper_mark_eV": -4.4}, "Cl 3p": {"electrons_per_atom": 5.5, "centre_eV": -1.34, "lower_mark_eV": -2.6, "upper_mark_eV": -0.3}}, "shares_within_0.3_eV_of_the_valence_band_top_percent": {"Cl 3p": 94, "N 2p": 4, "Sc 3d": 1, "the rest": 1}, "shares_within_0.3_eV_of_the_conduction_band_bottom_percent": {"Sc 3d": 87, "Cl 3p": 8, "H 1s": 1, "the rest": 3}, "shares_of_the_highest_filled_state_percent": {"Cl 3p": 90, "N 2p": 8, "Sc 3d": 1, "the rest": 1}, "shares_of_the_lowest_empty_state_percent": {"Sc 3d": 87, "Cl 3p": 8, "H 1s": 1, "the rest": 4}}, "structure": {"cell": {"a": 6.924, "b": 9.06, "c": 9.141, "alpha": 72.44, "beta": 78.03, "gamma": 78.82}, "sites": [["Sc", "2i", 0.0834, 0.1948, 0.4386], ["Sc", "2i", 0.3999, 0.3087, 0.0503], ["N", "2i", 0.2918, 0.2866, 0.5353], ["N", "2i", 0.2982, 0.7983, 0.0425], ["H", "2i", 0.1843, 0.7729, 0.0036], ["H", "2i", 0.2756, 0.4062, 0.4997], ["H", "2i", 0.2674, 0.2569, 0.6541], ["H", "2i", 0.2681, 0.762, 0.1613], ["H", "2i", 0.2842, 0.9177, 0.0134], ["H", "2i", 0.4386, 0.2488, 0.5034], ["Cl", "2i", 0.0889, 0.4212, 0.2019], ["Cl", "2i", 0.1061, 0.955, 0.6633], ["Cl", "2i", 0.2087, 0.6786, 0.434], ["Cl", "2i", 0.2272, 0.1912, 0.9241], ["Cl", "2i", 0.4, 0.08, 0.2863], ["Cl", "2i", 0.4137, 0.5503, 0.8299]], "relaxed_in": "r²SCAN+rVV10", "starting_structure": "a measured one from the Crystallography Open Database"}, "ground_state": {"method": "r²SCAN+rVV10", "program": "our DFT code", "energy_above_hull_meV_per_atom": 0, "magnetic_order": "none"}, "run_times": {"this_property": ["Our DFT code, r²SCAN+rVV10 single point with density of states (32 atoms, 36 k-points, 441-point k-mesh for the density of states): 81 s on 16 vCPUs (AMD EPYC)."]}}